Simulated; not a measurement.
{"formula": "K2Ag2PuS4", "space_group": "C2/m", "property": "electric field gradients and quadrupole couplings", "method": {"name": "r²SCAN", "program": "dft", "known_error": "In our tests on 74 crystals, none a known magnet or with a U, 83 quadrupole couplings lay typically 10% from the measured ones, but small ones can be far off, and in four salts with nearly degenerate d orbitals Fe's Mössbauer splittings were mostly 1.6 to 3 times too large."}, "notes": ["The gradients are for atoms at rest. Vzz is the tensor's principal value of largest size. A coupling is the size of eQVzz/h, for the isotope's tabulated quadrupole moment Q (Stone, IAEA, INDC(NDS)-0833, 2021). A site's number counts its element's sites in the structure's order.", "Spin–orbit coupling is left out, which can move the gradients at and beside Pu. In our tests it moved some heavy elements' by next to nothing, and Bi's in Bi₂Se₃ by over half.", "The gradients are those of the magnetic state, whose order, uneven filling of the orbitals or slight distortion can give a site a gradient or an asymmetry that the structure's symmetry forbids. Where it makes a site's atoms differ, the largest is given. An NQR line leaves out the hyperfine field of that order, which would split it.", "The remaining notes are on the crystal's structure and ground state.", "A partly filled 5f shell has several states in r²SCAN, and a calculation can end in one that is up to 0.1 eV per atom above the lowest, with another gap and another ranking of the magnetic orders.", "r²SCAN puts the filled 5f levels of plutonium too high and the empty ones too low, so the real gap may be much wider than r²SCAN's.", "r²SCAN can choose the wrong magnetic order, or give one to a crystal that really has none."], "caution": "The crystal's structure or ground state is in some doubt; see the notes after the results.", "values": {"sites": {"K": {"Vzz_1e21_V_per_m2": -0.86, "asymmetry": 0.01, "Vzz_axis": "at 40° to its shortest bond (to S)", "isotope": "39K", "quadrupole_coupling_size_MHz": 1.25, "highest_NQR_line_MHz": 0.624}, "Ag": {"Vzz_1e21_V_per_m2": 1.36, "asymmetry": 0.06}, "Pu": {"Vzz_1e21_V_per_m2": null}, "S1": {"Vzz_1e21_V_per_m2": -4.16, "asymmetry": 0.71, "isotope": "33S", "quadrupole_coupling_size_MHz": 6.97, "highest_NQR_line_MHz": 3.77}, "S2": {"Vzz_1e21_V_per_m2": 2.98, "asymmetry": 0.08, "isotope": "33S", "quadrupole_coupling_size_MHz": 5.0, "highest_NQR_line_MHz": 2.5}}}, "structure": {"cell": {"a": 14.947, "b": 4.109, "c": 7.634, "beta": 110.82}, "sites": [["K", "4i", 0.1358, 0, 0.5665], ["Ag", "4i", 0.3198, 0, 0.02], ["Pu", "2a", 0, 0, 0], ["S", "4i", 0.1927, 0, 0.1945], ["S", "4i", 0.4912, 0, 0.2351]], "relaxed_in": "r²SCAN", "starting_structure": "a calculated one from the Alexandria database"}, "ground_state": {"method": "r²SCAN", "program": "dft", "energy_above_hull_meV_per_atom": 0, "magnetic_order": "antiferromagnetic", "kind_of_order_is_decided_in_this_method": false}, "notes_on_the_results": {"notes": ["In 10²¹ V/m², Vzz comes out as +19.8 (asymmetry 0.64) at Pu. That isn't given as a value, since the f shell may be partly filled, and this calculation can't be relied on for which of its orbitals are filled.", "The remaining notes are on the crystal's structure and ground state.", "The ground state's moments on plutonium are the spins alone, without the orbital moments that spin–orbit coupling brings. The real moments on plutonium, and their order, may be quite different, or they may vanish.", "The magnetic order is undecided, since the lowest states are too close to rank with confidence."]}, "run_times": {"this_property": ["r²SCAN single point with electric field gradients (18 atoms, 120 k-points, spin-polarised): 31 s on 16 vCPUs (AMD EPYC)."]}}